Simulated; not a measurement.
{"formula": "TaAsO4", "space_group": "C2/m", "property": "Bader charges", "method": {"name": "r²SCAN+rVV10, with Bader's analysis of the density", "program": "our DFT code", "known_error": "In our tests on over 100 crystals, our DFT code's and VASP's mean charges of an element differed by 0.01 e in the median, and by about 0.3 e at most, in perchlorates, where our DFT code's match a calculation with all the electrons."}, "notes": ["Sites are numbered by element in the order of the structure's list, and are given only where an element's atoms differ by 0.05 e or more.", "A Bader charge is not an oxidation state: in a salt it's usually smaller, and in an alloy it also counts how the atoms share the space.", "Our own script averages the atoms' charges, and gives any maximum of the density on a bond between two like atoms of a non-metal or metalloid to those atoms.", "The values leave out spin–orbit coupling.", "The remaining notes are on the crystal's structure and ground state.", "In a wide-gap oxide of Ti, V, Nb, Ta, Mo or W, the gap in r²SCAN+rVV10 is typically 0 to 15% below the measured edge of absorption, by our tests."], "values": {"mean_charges_e": {"Ta": 3.03, "As": 1.85, "O": -1.22}, "charges_of_unlike_sites_e": {"O1": -1.16, "O2": -1.23, "O3": -1.24}, "mean_basin_volumes_Å3": {"Ta": 8.8, "As": 19.3, "O": 13.5}}, "structure": {"cell": {"a": 7.962, "b": 6.381, "c": 6.88, "beta": 107.61}, "sites": [["Ta", "4i", 0.1964, 0, 0.0593], ["As", "4i", 0.3386, 0, 0.6836], ["O", "4i", 0.0103, 0, 0.1843], ["O", "4i", 0.4352, 0, 0.2608], ["O", "8j", 0.1935, 0.3135, 0.1295]], "relaxed_in": "r²SCAN+rVV10", "starting_structure": "a calculated one from the Alexandria database"}, "ground_state": {"method": "r²SCAN+rVV10", "program": "our DFT code", "energy_above_hull_meV_per_atom": 43, "magnetic_order": "none"}, "notes_on_the_results": {"notes": ["The remaining notes are on the crystal's structure and ground state.", "Another structure of this formula, one built by analogy with a form of BiTaO₄, in space group P-1, lies 18 meV per atom below the crystal."]}, "run_times": {"this_property": ["Our DFT code, r²SCAN+rVV10 single point with Bader charges (12 atoms, 240 k-points): 9 s on 16 vCPUs (AMD EPYC)."]}}